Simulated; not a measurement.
{"formula": "MoO2(TeO3)", "space_group": "Cc", "property": "relaxed structure and formation energy", "method": {"name": "r²SCAN", "program": "dft", "known_error": "On oxides and halides in our tests, it missed measured formation enthalpies by 0.07 eV per atom and volumes by 1% on average. Its competing phases and elements may have used any of our builds. Put on one zero, their energies agreed within 0.13 meV per atom in nine of ten, but about one magnetic run in fifty ended in another state."}, "notes": ["The values with spin–orbit coupling rest on a further run, with no atom moved. All the others leave it out.", "The hull is built from a list of measured and predicted phases of these elements, in the same method. Most of those were relaxed by a learned potential and then loosely by DFT, which in a few left the potential's cell as it was.", "In our tests the cohesive energies of 22 transition metals missed by 0.4 eV per atom on average, and a compound carries its elements' errors in proportion.", "A label such as O1 counts that element's sites, in the structure's order.", "The formation energy is relative to bcc Mo, trigonal Te and O₂ molecules.", "Our list of phases has no other structure of this formula, so none was compared.", "The gap in r²SCAN is typically 20 to 30% too narrow, by our tests."], "structure": {"cell": {"a": 8.548, "b": 6.624, "c": 7.639, "beta": 111.62}, "sites": [["Mo", "4a", 0, 0.0122, 0], ["Te", "4a", 0.021, 0.465, 0.3025], ["O", "4a", 0.0216, 0.2882, 0.1049], ["O", "4a", 0.2113, 0.036, 0.608], ["O", "4a", 0.2498, 0.4433, 0.4473], ["O", "4a", 0.4459, 0.2263, 0.941], ["O", "4a", 0.4844, 0.4226, 0.2736]], "relaxed_in": "r²SCAN", "before_relaxation": {"source": "a calculated one from the Alexandria database", "space_group": "Cc", "cell": {"a": 8.931, "b": 6.694, "c": 7.686, "beta": 113.53}, "sites": [["Mo", "4a", 0, 0.01, 0], ["Te", "4a", 0.021, 0.4736, 0.293], ["O", "4a", 0.0044, 0.2934, 0.0879], ["O", "4a", 0.2115, 0.0162, 0.6192], ["O", "4a", 0.2492, 0.464, 0.4237], ["O", "4a", 0.4659, 0.2194, 0.9469], ["O", "4a", 0.4836, 0.4266, 0.2667]]}}, "values": {"formation_energy_eV_per_atom": -1.595, "energy_above_hull_meV_per_atom": 47, "cohesive_energy_eV_per_atom": 4.75, "band_gap_eV": 2.39, "gap_is_direct": false, "least_direct_gap_eV": 2.43, "density_g_per_cm3": 5.01, "volume_Å3_per_atom": 14.36, "magnetic_order": "none", "formation_energy_with_spin_orbit_eV_per_atom": -1.586, "band_gap_with_spin_orbit_eV": 2.38, "least_direct_gap_with_spin_orbit_eV": 2.43, "dimensions_of_bonding": 3, "is_polar": true, "nearest_neighbours_Å": {"Mo–O": 1.72, "Te–O": 1.86}, "neighbours": {"Mo": "6 O (2 at 1.72 to 1.74 and 4 at 1.96 to 2.22 Å, the nearest two 102° apart) [MoO₆ octahedron, uneven bonds, angles 79 to 102°]", "Te": "3 O (1 at 1.86 and 2 at 1.91 Å) [TeO₃ trigonal pyramid]", "O1, O3 and O4": "1 Te at 1.86 to 1.91 Å and 1 Mo at 1.96 to 2.05 Å (Te–O–Mo 132 to 154°)", "O2": "1 Mo at 1.72 Å", "O5": "2 Mo at 1.74 and 2.22 Å (149° apart)"}, "shortest_distances_of_other_pairs_Å": {"Mo–Mo": 3.82}, "lowest_mixture_of_other_formulas": [{"formula": "MoTe2O7", "space_group": "P2_1/c", "share_of_atoms": 0.714, "formation_energy_eV_per_atom": -1.471, "structure_is_from": "the Materials Project"}, {"formula": "MoO3", "space_group": "P2_1/c", "share_of_atoms": 0.286, "formation_energy_eV_per_atom": -2.069, "structure_is_from": "the Materials Project"}], "energy_above_that_mixture_meV_per_atom": 47}, "notes_on_the_results": {"notes": ["DFT reaches this structure both by itself and after a learned potential has taken the relaxation's first steps. No distortion of lower symmetry was looked for, except any that an order of spins or orbitals brings, so the crystal may be unstable against one.", "Through its 6 O, Mo shares corners with 2 Mo (Mo–O–Mo 149°) and 3 Te. Through its 3 O, Te shares corners with 3 Mo.", "The MoO₃ in the mixture lies 28 meV per atom below a measured form, which is in space group Pnma (COD 9014987).", "No moments survive from a start with parallel spins.", "The band gap is indirect, from Γ to a point near k = (0.87, 0, 0). The least direct gap lies at Γ. Here k is in the reciprocal axes of the conventional cell."]}, "run_times": {"relaxation_and_ground_state": ["The learned potential PET-MAD, first guess at the structure, which DFT may not use (14 atoms): 20 s on 4 vCPUs (AMD EPYC).", "r²SCAN single point, 4 runs (14 atoms): from 14 s (36 k-points) to 44 s (196 k-points) on 4 vCPUs (Intel Xeon), summing to 1.9 min.", "r²SCAN relaxation (14 atoms, 48 k-points, 6 steps): 12 s on 16 vCPUs (Intel Xeon).", "r²SCAN relaxation (14 atoms, 32 k-points, 8 steps): 30 s on 4 vCPUs (Intel Xeon).", "r²SCAN single point with band energies (14 atoms, 48 k-points, bands at 108 k-points): 7 s on 16 vCPUs (AMD EPYC).", "r²SCAN single point with band energies (14 atoms, 48 k-points, bands at 25 k-points): 24 s on 4 vCPUs (Intel Xeon).", "r²SCAN+SOC single point with band energies (14 atoms, 36 k-points, bands at 10 k-points): 12 s on 16 vCPUs (Intel Xeon).", "Together these used 21 vCPU-minutes."]}}